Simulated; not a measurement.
{"formula": "BiMnSbO6", "space_group": "P-31c", "property": "refractive index and optical absorption", "method": {"name": "r²SCAN+U by independent particles, moved to HSE06's gap, without excitons, local fields, phonons or spin–orbit coupling", "program": "dft", "known_error": "We have no test on magnets, and in our tests on 54 other crystals with direct gaps over 1.2 eV, it missed the refractive index measured below the gap by 3% on average."}, "notes": ["In a magnet one shift for all transitions is crude, and those within an ion's own shell, which colour many such crystals, are missing. If p, d or f levels of Bi and Sb form a band edge, spin–orbit coupling mixes them, which can brighten a weak or forbidden transition, though not one that parity forbids, and can shrink the spread between polarisations.", "Spin–orbit coupling, which is left out, narrows the band gap by an estimated 0.16 eV, and may move the onsets by as much.", "The onsets share the error of HSE06's gap. In our tests on 44 magnetic insulators of 3d metals, HSE06 missed the measured gap, mostly an edge of absorption, by 0.7 eV on average, and was usually too wide.", "The remaining notes are on the crystal's structure and ground state.", "In our tests on oxides, the gap in r²SCAN with a U missed measured ones by 0.5 eV on average, and was about as often too wide as too narrow.", "With spin–orbit coupling a gap in r²SCAN+U is usually too narrow, so it needn't be nearer the real one than the gap without.", "r²SCAN+U can choose the wrong magnetic order, or give one to a crystal that really has none."], "caution": "Some of these results are doubtful; see the notes after them.", "values": {"refractive_index_at_long_wavelengths": 2.35, "electronic_permittivity": 5.52, "refractive_index_at_589_nm": 2.51, "refractive_index_at_589_nm_by_polarisation": {"across c": 2.52, "along c": 2.49}, "birefringence_at_long_wavelengths": 0.038, "birefringence_at_589_nm": 0.033, "abbe_number": null, "onset_of_direct_absorption_at_1_per_μm_eV": 2.75, "onset_above_band_gap_eV": 0.32, "onset_of_direct_absorption_at_10_per_μm_eV": 3.02, "direct_absorption_at_589_nm_per_μm": 0, "efficiency_of_an_ideal_solar_cell_0.5_μm_thick_by_direct_absorption_percent": 7.6}, "structure": {"cell": {"a": 5.138, "c": 9.971}, "sites": [["Bi", "2b", 0, 0, 0], ["Mn", "2c", "1/3", "2/3", 0.25], ["Sb", "2d", "2/3", "1/3", 0.25], ["O", "12i", 0.0112, 0.3765, 0.1426]], "relaxed_in": "r²SCAN+U (U = 1.7 eV on Mn)", "starting_structure": "a guess, made by putting other elements into another crystal's structure, and relaxing or resizing it with learned potentials"}, "ground_state": {"method": "r²SCAN+U", "program": "dft", "energy_above_hull_meV_per_atom": 0, "magnetic_order": "antiferromagnetic"}, "notes_on_the_results": {"notes": ["Every transition is moved up by 0.79 eV, which makes the least direct gap 2.59 eV, as in HSE06. The band gap in HSE06 is 2.43 eV, and without phonons nothing is absorbed between the two.", "The transition across r²SCAN+U's least direct gap is weak: its Kane energy 2|p|²/m is 0.28 eV, as a mean over polarisations (0.42 across c and 0.01 along c). The first transition at that point whose mean Kane energy is 1 eV or more lies 1.50 eV higher.", "Some polarisation reaches 1 per μm at 2.64 eV, and at 2.83 eV all of them do, a spread of 0.20 eV. By axis, it is first reached at 2.71 eV across c and 2.83 eV along c.", "Up to 10 eV, the mean ε₂, smoothed, has peaks of 2.9 at 3.5 eV and 6.7 at 6.4 eV.", "The mean index rises by 0.1807 from 656 to 486 nm, for an Abbe number of 8.4, which doesn't count, since the crystal absorbs at or near those wavelengths.", "Sunlight (AM1.5G) offers 7.1 mA/cm² above the band gap of 2.43 eV, of which a film 500 nm thick on a mirror, with no reflection at its front, absorbs 3.9 by direct transitions. With only the radiative loss of a perfect absorber with that gap, a film's efficiency would be 7.6%.", "The order of its spins splits polarisations that the given structure makes alike, so the spread of the onsets is unsure, and the birefringence may owe something to that order.", "The remaining notes are on the crystal's structure and ground state.", "The ground state's band edges weren't searched for again with spin–orbit coupling, so its gap with that may be too wide."]}, "run_times": {"this_property": ["HSE06 single point with band energies (36 atoms, 16 k-points, bands at 7 k-points, spin-polarised): 1.9 min on 16 vCPUs (AMD EPYC).", "r²SCAN+U single point with independent-particle optics, 2 runs (36 atoms, 128 k-points, spin-polarised): 67 s (1 k-point for the optics, 70 empty bands) and 94 min (121 empty bands) on 16 vCPUs (AMD EPYC).", "Together these used 26 vCPU-hours."]}}